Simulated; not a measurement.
{"formula": "Tl2CaBr8", "space_group": "C2/m", "property": "electric field gradients and quadrupole couplings", "method": {"name": "r²SCAN+rVV10", "program": "dft", "known_error": "In our tests on 74 crystals, 83 quadrupole couplings of various elements lay typically 10% from the measured ones, and within 25% four times in five, though small ones can be far off."}, "notes": ["The gradients are for atoms at rest. Vzz is the tensor's principal value of largest size. A coupling is the size of eQVzz/h, for the isotope's tabulated quadrupole moment Q (Stone, IAEA, INDC(NDS)-0833, 2021). A site's number counts its element's sites in the structure's order.", "Spin–orbit coupling is left out, which can move the gradients at and beside Tl. In our tests it moved some heavy elements' by next to nothing, and Bi's in Bi₂Se₃ by over half.", "We haven't compared a gradient at Tl with measurement, so the known error doesn't cover it.", "The remaining notes are on the crystal's structure and ground state.", "The gap of a halide in r²SCAN+rVV10 is typically 25 to 35% too narrow, by our tests.", "With spin–orbit coupling a gap in r²SCAN+rVV10 is usually too narrow, so it needn't be nearer the real one than the gap without."], "caution": "The crystal's structure or ground state is in some doubt; see the notes after the results.", "values": {"sites": {"Tl": {"Vzz_1e21_V_per_m2": -17.3, "asymmetry": 0.32}, "Ca": {"Vzz_1e21_V_per_m2": -0.5, "asymmetry": 0.29, "isotope": "43Ca", "quadrupole_coupling_size_MHz": 0.497, "highest_NQR_line_MHz": 0.106}, "Br1": {"Vzz_1e21_V_per_m2": 39.5, "asymmetry": 0.24, "Vzz_axis": "along c (towards a neighbouring Tl)", "isotope": "79Br", "quadrupole_coupling_size_MHz": 295, "highest_NQR_line_MHz": 149}, "Br2": {"Vzz_1e21_V_per_m2": 58.6, "asymmetry": 0.03, "Vzz_axis": "towards a neighbouring Tl", "isotope": "79Br", "quadrupole_coupling_size_MHz": 438, "highest_NQR_line_MHz": 219}, "Br3": {"Vzz_1e21_V_per_m2": 39.6, "asymmetry": 0.35, "Vzz_axis": "towards a neighbouring Tl", "isotope": "79Br", "quadrupole_coupling_size_MHz": 295, "highest_NQR_line_MHz": 151}}}, "structure": {"cell": {"a": 14.201, "b": 7.987, "c": 6.711, "beta": 95.79}, "sites": [["Tl", "4i", 0.1881, 0, 0.6303], ["Ca", "2a", 0, 0, 0], ["Br", "4i", 0.1827, 0, 0.2371], ["Br", "4i", 0.3624, 0, 0.7518], ["Br", "8j", 0.0833, 0.2447, 0.7495]], "relaxed_in": "r²SCAN+rVV10", "starting_structure": "a calculated one from the Alexandria database"}, "ground_state": {"method": "r²SCAN+rVV10", "program": "dft", "energy_above_hull_meV_per_atom": 49, "magnetic_order": "none"}, "notes_on_the_results": {"notes": ["By Löwdin's projections, Br1's p orbital along the axis of Vzz holds 1.56 electrons, and the two across it 1.89 each on average; Br2's p orbital along the axis of Vzz holds 1.45 electrons, and the two across it 1.92 each on average; Br3's p orbital along the axis of Vzz holds 1.55 electrons, and the two across it 1.88 each on average. These counts move charge from anions to cations, so they compare only between sites with like neighbours, and to about 0.03 electron. In our tests such counts followed large changes of a gradient, but not always those of about 10%.", "The remaining notes are on the crystal's structure and ground state.", "The crystal's relaxation moved far from the starting structure.", "Another structure of this formula, one from Alexandria in space group C2/c, lies 10 meV per atom below the crystal."]}, "run_times": {"this_property": ["r²SCAN+rVV10 single point with electric field gradients (11 atoms, 120 k-points): 8 s on 16 vCPUs (Intel Xeon).", "r²SCAN+rVV10 single point (11 atoms, 120 k-points): 13 s on 16 vCPUs (Intel Xeon).", "Together these used 5.6 vCPU-minutes."]}}